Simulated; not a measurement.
{"formula": "La5Au4Ga", "space_group": "P4/mmm", "property": "relaxed structure and formation energy", "method": {"name": "r²SCAN", "program": "our DFT code", "known_error": "On alloys and other crystals with few anions or none in our tests, it missed measured formation enthalpies by 0.05 eV per atom and volumes by 1.5% on average. Its competing phases and elements may have used any of our builds. Put on one zero, their energies agreed within 0.13 meV per atom in nine of ten, but about one magnetic run in fifty ended in another state."}, "notes": ["A learned potential took the relaxation's first steps, and DFT finished it. No distortion of lower symmetry was looked for, except any that an order of spins or orbitals brings, so the crystal may be unstable against one.", "The values with spin–orbit coupling rest on a further run, with no atom moved. All the others leave it out. In our tests on six compounds, our DFT code and VASP differed by 0.01 eV per atom on average in the coupling's effect on the formation energy.", "The hull is built from a list of measured and predicted phases of these elements, in the same method. Most of those were relaxed by a learned potential and then loosely by DFT, which in a few left the potential's cell as it was.", "In our tests the cohesive energies of 22 transition metals missed by 0.4 eV per atom on average, and a compound carries its elements' errors in proportion.", "The states at the Fermi level are averaged over about 0.1 eV.", "A label such as La1 counts that element's sites, in the structure's order.", "The formation energy is relative to double hcp La, fcc Au and α-Ga.", "Our list of phases has no other structure of this formula, so none was compared."], "structure": {"cell": {"a": 3.763, "c": 18.967}, "sites": [["La", "1a", 0, 0, 0], ["La", "2g", 0, 0, 0.2], ["La", "2g", 0, 0, 0.3997], ["Au", "2h", 0.5, 0.5, 0.0992], ["Au", "2h", 0.5, 0.5, 0.2985], ["Ga", "1d", 0.5, 0.5, 0.5]], "relaxed_in": "r²SCAN", "before_relaxation": {"source": "a calculated one from the Alexandria database", "space_group": "P4/mmm", "cell": {"a": 3.776, "c": 18.952}, "sites": [["La", "1a", 0, 0, 0], ["La", "2g", 0, 0, 0.2001], ["La", "2g", 0, 0, 0.4006], ["Au", "2h", 0.5, 0.5, 0.0995], ["Au", "2h", 0.5, 0.5, 0.3008], ["Ga", "1d", 0.5, 0.5, 0.5]]}}, "values": {"formation_energy_eV_per_atom": -0.796, "energy_above_hull_meV_per_atom": 62, "cohesive_energy_eV_per_atom": 4.41, "band_gap_eV": 0.0, "states_at_fermi_level_per_eV_per_atom": 0.67, "unenhanced_sommerfeld_coefficient_mJ_per_K2_per_mol_of_atoms": 1.58, "density_g_per_cm3": 9.6, "volume_Å3_per_atom": 26.86, "magnetic_order": "none", "formation_energy_with_spin_orbit_eV_per_atom": -0.808, "band_gap_with_spin_orbit_eV": 0.0, "states_at_fermi_level_with_spin_orbit_per_eV_per_atom": 0.65, "dimensions_of_bonding": 3, "is_polar": false, "nearest_neighbours_Å": {"La–Au": 3.25, "La–Ga": 3.27}, "neighbours": {"La1": "8 Au at 3.26 Å and 6 La (4 at 3.76 and 2 at 3.79 Å)", "La2": "8 Au (4 at 3.25 and 4 at 3.28 Å) and 6 La (4 at 3.76 and 2 at 3.79 Å)", "La3": "4 Ga at 3.27 Å, 4 Au at 3.28 Å and 6 La (4 at 3.76, 1 at 3.79 and 1 at 3.81 Å)", "Au1": "8 La (4 at 3.26 and 4 at 3.28 Å)", "Au2": "8 La (4 at 3.25 and 4 at 3.28 Å)", "Ga": "8 La at 3.27 Å [cube]"}, "shortest_distances_of_other_pairs_Å": {"Au–Au": 3.76, "Ga–Ga": 3.76, "Au–Ga": 3.82}, "lowest_mixture_of_other_formulas": [{"formula": "LaAu", "space_group": "Cmcm", "share_of_atoms": 0.8, "formation_energy_eV_per_atom": -0.9, "structure_is_from": "the Materials Project"}, {"formula": "LaGa", "space_group": "Cmcm", "share_of_atoms": 0.2, "formation_energy_eV_per_atom": -0.69, "structure_is_from": "the Materials Project"}], "energy_above_that_mixture_meV_per_atom": 62}, "notes_on_the_results": {"notes": ["No lower state came from starting with parallel spins."]}, "run_times": {"relaxation_and_ground_state": ["The learned potential PET-MAD, first guess at the structure, which DFT may not use (10 atoms): 13 s on 4 vCPUs (AMD EPYC).", "Our DFT code, r²SCAN single point, 5 runs (10 atoms): from 12 s (128 k-points, light settings) to 25 s (128 k-points, spin-polarised, light settings) on 4 vCPUs (AMD EPYC), summing to 1.7 min.", "Our DFT code, r²SCAN relaxation (10 atoms, 144 k-points, 4 steps): 9 s on 16 vCPUs (AMD EPYC).", "Our DFT code, r²SCAN single point with band energies (10 atoms, 256 k-points, bands at 100 k-points): 13 s on 16 vCPUs (AMD EPYC).", "Our DFT code, r²SCAN single point with density of states (10 atoms, 98 k-points, 784-point k-mesh for the density of states): 30 s on 4 vCPUs (AMD EPYC).", "Our DFT code, r²SCAN+SOC single point with density of states (10 atoms, 98 k-points, 784-point k-mesh for the density of states): 32 s on 16 vCPUs (AMD EPYC).", "Together these used 24 vCPU-minutes."]}}